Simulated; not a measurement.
{"series": "CoCp2* → Co(Cp)* + (Cp)* (Cp is cyclopentadienyl, C5H5), on the clean faces of conductors", "what_changes": "the face", "about": "These values are gathered from the members' own records, and the series may have further members that aren't given here. A pair of members is compared in the methods that have both. The methods disagree on it if two put it in opposite orders, each by more than any stated margin, and it's otherwise too close to tell if one is within that margin. Signs are counted likewise. A percentage is null where the mean size is within the margin. Agreement between methods doesn't show that they're right.", "quantities": [{"quantity": "the reaction's energy, in eV", "methods_and_checks": ["Plane-wave PAW DFT. rev-vdW-DF2 made the structures and vibrations, from starts that learned potentials proposed, and r²SCAN+rVV10, optB88-vdW and RPBE are single points on those structures. optB88-vdW is close kin to rev-vdW-DF2, so their agreement shows little, and RPBE has no dispersion, so it binds large fragments too weakly. A star marks what is adsorbed. Each fragment is alone in its cell on a clean face, where a film that grows is crowded and rough. Energies are electronic, with no zero-point energy unless they say so. Against 9 binding energies of H, O and small molecules on Ru, Rh and Ir, derived from measurements, the mean absolute error was 0.33 eV (29% of the mean size) in rev-vdW-DF2, 0.49 (43%) in r²SCAN+rVV10, 0.33 (29%) in optB88-vdW and 0.29 (25%) in RPBE. In rev-vdW-DF2, all of them were too strong. RPBE's error is mostly that of NH₃ and two alkanes, which it binds too weakly or not at all. In rev-vdW-DF2, 7 differences between them of over 0.2 eV (0.61 on average) were 25% off, and 100% had the right sign. So rev-vdW-DF2 missed our pass mark (0.2 eV and 25%, with differences under 50% off and 85% right in sign). Trends between faces are barely tested. No measured case had a halogen, a precursor or a large ligand, or was on Mo or a compound. In all 26 whole reactions that were checked against tabulated enthalpies (of metal halides, carbonyls and RuO₄), all four methods put the way from the gaseous precursor to the film too far uphill, by a mean 1.6 to 1.9 eV a molecule (47% to 57% of the mean size). Their spread doesn't show this error, and how it's shared among the steps is unknown."], "members": [{"member": "Co(0001)", "note": "CoCp2* is taken as it lands from the gas, with no full bond from its Co to the slab. A form with one may be much lower, and may be the one in which it lands on another face.", "rev-vdW-DF2": -1.57, "r²SCAN+rVV10": -1.7, "optB88-vdW": -1.46, "RPBE": -0.71}, {"member": "CoAl(110)", "note": "CoCp2* is taken as it lands from the gas, with no full bond from its Co to the slab. A form with one may be much lower, and may be the one in which it lands on another face. CoCp2* had the program's warning on its electronic state: unconfirmed nonmagnetic state. Co(Cp)* has a moment, but r²SCAN+rVV10 would make the whole slab a magnet. So that method ran without spin, and its energy includes rev-vdW-DF2's change with spin, of -0.06 eV. Co(Cp)* has a moment in RPBE that differs from rev-vdW-DF2's by over 2 μB, so that energy may include the slab's own magnetism.", "rev-vdW-DF2": -1.5, "r²SCAN+rVV10": -1.45, "optB88-vdW": -1.52, "RPBE": -1.29}, {"member": "CoSi(100)", "note": "CoCp2* is taken as it lands from the gas, with no full bond from its Co to the slab. A form with one may be much lower, and may be the one in which it lands on another face. CoCp2* has a moment, but r²SCAN+rVV10 would make the whole slab a magnet. So that method ran without spin, and its energy includes rev-vdW-DF2's change with spin, of -0.00 eV.", "rev-vdW-DF2": -1.9, "r²SCAN+rVV10": -2.03, "optB88-vdW": -1.87, "RPBE": -1.21}], "agreement": {"margin": 0.05, "all methods but RPBE": {"on_each_member's_sign": {"agree": 3, "disagree": 0}, "on_each_pair's_order": {"agree": 2, "disagree": 1}}, "all methods": {"on_each_member's_sign": {"agree": 3, "disagree": 0}, "on_each_pair's_order": {"agree": 1, "disagree": 2}}, "r²SCAN+rVV10 against rev-vdW-DF2": {"on_each_member's_sign": {"agree": 3, "disagree": 0}, "on_each_pair's_order": {"agree": 3, "disagree": 0}, "mean_difference": -0.07, "mean_absolute_difference_as_percent_of_the_mean_size": 6.2, "mean_absolute_difference_in_changes_between_members_as_percent_of_their_mean_size": 45.0}, "optB88-vdW against rev-vdW-DF2": {"on_each_member's_sign": {"agree": 3, "disagree": 0}, "on_each_pair's_order": {"agree": 2, "disagree": 1}, "mean_difference": 0.04, "mean_absolute_difference_as_percent_of_the_mean_size": 3.2, "mean_absolute_difference_in_changes_between_members_as_percent_of_their_mean_size": 32.5}, "RPBE against rev-vdW-DF2": {"on_each_member's_sign": {"agree": 3, "disagree": 0}, "on_each_pair's_order": {"agree": 1, "disagree": 2}, "mean_difference": 0.587, "mean_absolute_difference_as_percent_of_the_mean_size": 35.4, "mean_absolute_difference_in_changes_between_members_as_percent_of_their_mean_size": 162.5}}}, {"quantity": "the barrier, as the rise from the reactants to the highest of them, the top and the products, in eV", "methods_and_checks": ["Plane-wave PAW DFT. rev-vdW-DF2 made the structures and vibrations, from starts that learned potentials proposed, and r²SCAN+rVV10, optB88-vdW and RPBE are single points on those structures. optB88-vdW is close kin to rev-vdW-DF2, so their agreement shows little, and RPBE has no dispersion, so it binds large fragments too weakly. A star marks what is adsorbed. Each fragment is alone in its cell on a clean face, where a film that grows is crowded and rough. Energies are electronic, with no zero-point energy unless they say so. Against 15 barriers of small molecules on Ru, Rh, Ir and NiAl, derived from measurements (three are those of functionals that match molecular beams, one of them RPBE), the mean absolute error was 0.41 eV (46% of the mean size) in rev-vdW-DF2, 0.50 (55%) in r²SCAN+rVV10, 0.35 (39%) in optB88-vdW and 0.16 (18%) in RPBE. On average rev-vdW-DF2 put the 7 from the gas 0.56 eV (77%) too low, the 5 splittings on the surface 0.29 eV (31%) too low and the 3 recombinations 0.28 eV (22%) too high. In rev-vdW-DF2, 29 differences between them of over 0.2 eV (0.87 on average) were 58% off, and 86% had the right sign. So rev-vdW-DF2 missed our pass mark (0.2 eV and 25%, with differences under 50% off and 85% right in sign). RPBE met it. Trends between faces are barely tested. No measured case had a halogen, a precursor or a large ligand, or was on Mo or a silicide. In all 26 whole reactions that were checked against tabulated enthalpies (of metal halides, carbonyls and RuO₄), all four methods put the way from the gaseous precursor to the film too far uphill, by a mean 1.6 to 1.9 eV a molecule (47% to 57% of the mean size). Their spread doesn't show this error, and how it's shared among the steps is unknown."], "members": [{"member": "Co(0001)", "note": "The saddle's mode hardly changes the reacting Co–C distance, so it's mainly another motion, such as a turn, a slide or an approach to the slab. CoCp2* is taken as it lands from the gas, with no full bond from its Co to the slab. A form with one may be much lower, and may be the one in which it lands on another face. The top changes the cell's moment by -0.8 μB in rev-vdW-DF2, but by +1.5 in r²SCAN+rVV10, so their magnetic states may differ. On PET-MAD the molecule broke as it landed in 16 of 112 tries, so it probably also has a faster way to split than this one.", "rev-vdW-DF2": 1.0, "r²SCAN+rVV10": 0.91, "optB88-vdW": 1.12, "RPBE": 1.58}, {"member": "CoAl(110)", "note": "The reactants are still whole on both sides of this saddle, so it only changes how they're bound. CoCp2* is taken as it lands from the gas, with no full bond from its Co to the slab. A form with one may be much lower, and may be the one in which it lands on another face. CoCp2* had the program's warning on its electronic state: unconfirmed nonmagnetic state. Co(Cp)* has a moment, but r²SCAN+rVV10 would make the whole slab a magnet. So that method ran without spin, and its energy includes rev-vdW-DF2's change with spin, of -0.06 eV. Co(Cp)* has a moment in RPBE that differs from rev-vdW-DF2's by over 2 μB, so that energy may include the slab's own magnetism. On a rigid slab the saddle has no imaginary mode, so its lowest one is left out of the rates. The top has a moment, but r²SCAN+rVV10 would make the whole slab a magnet. So that method ran without spin, and its energy includes rev-vdW-DF2's change with spin, of -0.04 eV.", "rev-vdW-DF2": 0.89, "r²SCAN+rVV10": 0.97, "optB88-vdW": 0.9, "RPBE": 0.89}, {"member": "CoSi(100)", "note": "On the lowest proposed path DFT couldn't converge this step's saddle, so the barrier is only an estimate, which may be too high or too low. CoCp2* is taken as it lands from the gas, with no full bond from its Co to the slab. A form with one may be much lower, and may be the one in which it lands on another face. CoCp2* has a moment, but r²SCAN+rVV10 would make the whole slab a magnet. So that method ran without spin, and its energy includes rev-vdW-DF2's change with spin, of -0.00 eV. The top has a moment, but r²SCAN+rVV10 would make the whole slab a magnet. So that method ran without spin, and its energy includes rev-vdW-DF2's change with spin, of -0.12 eV. ", "rev-vdW-DF2": 1.27, "r²SCAN+rVV10": 1.4, "optB88-vdW": 1.21, "RPBE": 1.55}], "agreement": {"margin": 0.05, "all methods but RPBE": {"on_each_member's_sign": {"agree": 3, "disagree": 0}, "on_each_pair's_order": {"agree": 2, "disagree": 1}}, "all methods": {"on_each_member's_sign": {"agree": 3, "disagree": 0}, "on_each_pair's_order": {"agree": 1, "disagree": 1, "too_close_to_tell": 1}}, "r²SCAN+rVV10 against rev-vdW-DF2": {"on_each_member's_sign": {"agree": 3, "disagree": 0}, "on_each_pair's_order": {"agree": 2, "disagree": 1}, "mean_difference": 0.04, "mean_absolute_difference_as_percent_of_the_mean_size": 9.5, "mean_absolute_difference_in_changes_between_members_as_percent_of_their_mean_size": 57.9}, "optB88-vdW against rev-vdW-DF2": {"on_each_member's_sign": {"agree": 3, "disagree": 0}, "on_each_pair's_order": {"agree": 3, "disagree": 0}, "mean_difference": 0.0233, "mean_absolute_difference_as_percent_of_the_mean_size": 6.0, "mean_absolute_difference_in_changes_between_members_as_percent_of_their_mean_size": 47.4}, "RPBE against rev-vdW-DF2": {"on_each_member's_sign": {"agree": 3, "disagree": 0}, "on_each_pair's_order": {"agree": 2, "disagree": 0, "too_close_to_tell": 1}, "mean_difference": 0.287, "mean_absolute_difference_as_percent_of_the_mean_size": 27.2, "mean_absolute_difference_in_changes_between_members_as_percent_of_their_mean_size": 152.6}}}]}